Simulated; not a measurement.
{"material": "amorphous SiO₂/largely crystalline HfO₂ with an oxide layer of 75% Nd and 25% Sm", "family": "dipole layers between amorphous silica and largely crystalline hafnia", "design": {"dopant": "Sm", "codopant": "Nd", "share": 75}, "added_cations_1e14_per_cm2": {"Nd": 5.44, "Sm": 1.81}, "method": "Learned potentials made this structure. NEP89 quenched the two films, and PET-MAD relaxed them, and then, with every mass set to 25 u, melted the middle of the stack at 5000 K, held it at 3200 K for 4.5 ps, cooled it to 1400 K in 9 ps and then to 100 K, and relaxed it. r²SCAN in our DFT code at 500 eV (PAW, Γ point, dipole correction) then relaxed it for up to 12 steps, towards 0.12 eV/Å. Atoms tagged 0 stayed where the potentials put them, and those tagged 2 moved as one body. The undoped stacks' and crystalline oxides' values were calculated beforehand in our DFT code, with the same PAW files. A threshold shift is the vacuum step of a blank, which is the same stack with a layer of HfO₂, less this stack's. The learned potential is poor for open 4f shells, so it melted La in place of Nd, and only the DFT relaxation tells the two apart. There Nd is trivalent, with its 4f electrons held in the core, so their levels are left out of the gap. The learned potential is poor for open 4f shells, so it melted Y in place of Sm, and only the DFT relaxation tells the two apart. There Sm is trivalent, with its 4f electrons held in the core, so their levels are left out of the gap.", "check_against_measurements": "This method missed its check: for six elements, differences between mean shifts were 0.32 V off, where 0.25 was allowed and predicting no change gives 0.44. That supports a large change's direction, and not its size. The other quantities are unchecked. No measured shift was compared for Nd. No measured shift was compared for Sm.", "limits": "There is no silicon channel, gate metal or fixed charge, and the layer was put at the interface by hand. The potentials have no explicit long-range electrostatics. PET-MAD's energies favour large dipoles more than r²SCAN's do, so it probably exaggerates differences between layers. The slab's free faces can set its gap. The melt's height is fixed by an assumed volume for each oxide, which the added thickness mostly repeats.", "note": "This is one small glass. Its step scatters from glass to glass by 0.6 to 1.2 V, depending on the layer, so only the mean of many is a prediction. A state's shares are as our DFT code divides it among the atoms, and another division would give other shares.", "caution": "Some of these results are doubtful; see the notes after them.", "zero_of_the_shifts": "The blank only adds HfO₂ to HfO₂, which should shift nothing, yet its vacuum step lies 0.26 ± 0.05 V from that of the stack with no layer, for an unknown cause. So the zero of these shifts is unsure by about that much, and those from the blank were mostly more negative than the measured ones.", "threshold_shift_of_all_cells_V": {"mean": -0.48, "standard_error": 0.07, "cells": 128, "mean_from_the_stack_with_no_layer": -0.215}, "r2SCAN": {"vacuum_step_hafnia_less_silica_eV": -0.733, "slab_gap_eV": 4.25, "highest_filled_state_shares": {"Si": 0.0, "O": 0.96, "Hf": 0.04, "Sm": 0.0, "Nd": 0.0}, "lowest_empty_state_shares": {"Si": 0.0, "O": 0.42, "Hf": 0.57, "Sm": 0.0, "Nd": 0.01}, "threshold_shift_V": -0.775, "largest_force_left_eV_per_angstrom": 0.33, "dopants": {"Nd": {"effective_coordination_number": 5.72, "oxygen_bond_angstrom": 2.417, "share_of_its_oxygens_on_Si": 0.41, "share_of_its_oxygens_on_Hf": 0.56}, "Sm": {"effective_coordination_number": 5.62, "oxygen_bond_angstrom": 2.351, "share_of_its_oxygens_on_Si": 0.5, "share_of_its_oxygens_on_Hf": 0.58}}, "Si_O_Si_bridges": 41, "oxygens_on_one_Si": 14, "O_O_bonds": 0}, "structure_from_the_learned_potentials": {"cell_angstrom": [10.5, 10.5, 30.0], "elements": "Si O O O O O O Si O Si O O Si O Si Si O O O O O O O Si O Si Si Si O Si O O Si O Si O O O Si Si O O O O O O Si Si O O O O O O Si Si O O O O O Si Si O O O O Si O Si O Si O Hf Hf O Hf Hf Hf O O Hf Hf O O Hf Hf O Hf O O O O O O O Hf O Hf Hf O O O Hf O O O O O O Hf O O Hf O O O Hf O O O Hf O O O Hf O Hf O O O O O O O Hf Hf O Hf Hf O O O O O Sm O Nd Nd O Nd O O Nd Nd O O O O O O O Nd Sm", "tags": "00010101010100010110011010101001110000010110100111100011001011001011111012222121222122121121212221111221221122111111122222211221112121211221211111111111111111111111", "positions_angstrom": [[4.192, 7.309, 6.573], [10.113, 2.678, 7.249], [5.676, 0.878, 5.451], [6.333, 3.391, 10.671], [7.445, 2.252, 6.957], [2.354, 7.242, 11.066], [2.158, 2.069, 6.728], [3.621, 8.278, 11.654], [2.629, 6.923, 6.346], [2.694, 0.794, 12.544], [1.363, 6.406, 8.674], [7.172, 2.616, 13.14], [7.486, 5.762, 8.908], [6.693, 7.176, 8.795], [5.198, 10.013, 6.27], [8.527, 0.315, 10.107], [8.448, 8.192, 6.707], [7.916, 5.526, 10.43], [3.344, 6.67, 15.28], [10.499, 6.681, 6.306], [5.989, 3.708, 5.584], [3.764, 3.428, 10.35], [0.535, 8.808, 12.736], [3.377, 1.341, 7.524], [8.389, 8.538, 12.331], [1.363, 6.176, 7.046], [0.789, 9.605, 14.127], [5.959, 2.256, 6.334], [7.224, 8.876, 14.918], [1.162, 3.162, 7.41], [6.44, 9.789, 7.292], [8.939, 3.386, 11.362], [0.973, 6.759, 10.224], [9.772, 10.36, 11.032], [8.837, 1.728, 7.554], [5.156, 6.067, 6.214], [8.263, 9.516, 9.11], [6.666, 4.734, 7.954], [5.213, 7.354, 9.412], [5.832, 8.201, 18.082], [4.788, 8.552, 5.667], [4.311, 7.478, 12.841], [5.023, 5.806, 10.131], [4.737, 2.256, 7.434], [7.508, 0.998, 11.229], [1.644, 3.34, 8.965], [6.424, 5.077, 6.36], [1.898, 7.31, 15.652], [9.896, 9.831, 14.872], [3.129, 9.815, 11.999], [8.75, 5.584, 12.841], [8.926, 6.031, 8.224], [8.643, 1.626, 9.162], [3.774, 10.405, 6.94], [7.471, 2.645, 11.559], [9.145, 5.024, 11.385], [4.245, 7.67, 8.171], [7.83, 5.786, 5.859], [4.787, 8.456, 10.497], [1.404, 4.589, 6.723], [6.156, 9.847, 18.185], [9.819, 8.826, 11.651], [8.938, 6.659, 6.714], [8.978, 0.225, 6.942], [1.465, 0.573, 13.692], [2.813, 1.052, 9.021], [0.197, 5.458, 10.941], [2.564, 2.399, 9.96], [2.068, 1.705, 11.338], [5.008, 4.332, 10.913], [10.361, 7.92, 10.402], [8.029, 9.513, 7.5], [7.585, 4.219, 20.844], [9.515, 1.485, 24.122], [4.267, 9.318, 23.021], [0.768, 7.879, 24.545], [6.016, 1.483, 24.122], [6.66, 1.125, 17.254], [9.515, 6.734, 24.121], [4.18, 9.327, 20.956], [2.517, 8.201, 22.728], [7.765, 9.321, 23.024], [2.516, 6.731, 24.118], [6.221, 5.06, 18.729], [0.762, 5.438, 24.488], [0.766, 4.067, 23.019], [9.562, 5.187, 20.259], [7.761, 5.441, 24.494], [2.664, 4.387, 20.226], [0.668, 9.414, 20.83], [7.767, 2.633, 24.548], [6.055, 5.108, 15.62], [6.016, 2.953, 22.733], [4.66, 4.151, 20.824], [7.767, 7.882, 24.549], [4.265, 7.879, 24.547], [7.764, 4.071, 23.022], [5.255, 1.33, 19.81], [6.242, 6.062, 20.512], [5.879, 10.023, 20.426], [7.767, 9.454, 20.917], [2.516, 2.951, 22.727], [4.264, 2.63, 24.547], [6.212, 3.12, 19.667], [7.761, 0.192, 24.497], [9.504, 0.232, 22.537], [5.318, 2.708, 17.739], [8.112, 6.718, 20.442], [0.768, 2.629, 24.546], [2.511, 0.227, 22.536], [9.52, 2.466, 17.585], [0.18, 6.802, 19.992], [1.291, 3.687, 13.657], [1.326, 0.841, 20.321], [9.463, 8.916, 18.415], [3.476, 3.882, 15.197], [8.26, 3.554, 16.196], [0.766, 9.317, 23.02], [9.514, 8.206, 22.733], [6.011, 0.23, 22.537], [0.762, 0.188, 24.489], [4.266, 4.068, 23.02], [2.512, 5.477, 22.535], [4.365, 7.892, 17.591], [1.625, 7.224, 17.224], [6.016, 6.731, 24.121], [6.01, 5.48, 22.535], [7.551, 5.265, 16.952], [9.221, 4.51, 18.396], [3.01, 1.409, 16.534], [4.266, 0.188, 24.492], [1.828, 8.849, 15.08], [6.017, 8.204, 22.733], [0.05, 1.677, 19.116], [9.503, 5.481, 22.536], [3.482, 1.859, 18.357], [9.434, 8.415, 20.229], [9.515, 2.955, 22.733], [2.516, 1.482, 24.12], [2.145, 2.384, 15.03], [4.265, 5.437, 24.491], [7.695, 2.169, 18.737], [2.79, 3.793, 18.294], [0.727, 4.194, 20.87], [0.905, 6.385, 14.735], [5.425, 3.163, 14.42], [2.478, 0.083, 18.954], [9.93, 4.54, 14.667], [2.396, 8.131, 19.254], [8.655, 6.364, 15.7], [6.899, 7.087, 13.652], [6.156, 1.287, 15.361], [0.438, 2.739, 16.136], [7.886, 0.348, 14.046], [4.022, 5.462, 17.128], [5.868, 7.886, 19.708], [3.386, 6.104, 19.551], [3.674, 1.681, 13.473], [4.885, 4.532, 12.521], [7.041, 7.39, 17.405], [2.682, 2.284, 20.253], [8.526, 0.824, 16.666], [2.765, 5.484, 13.354], [8.867, 8.474, 16.432]]}, "structure_after_r2SCAN": {"cell_angstrom": [10.5, 10.5, 30.0], "elements": "Si O O O O O O Si O Si O O Si O Si Si O O O O O O O Si O Si Si Si O Si O O Si O Si O O O Si Si O O O O O O Si Si O O O O O O Si Si O O O O O Si Si O O O O Si O Si O Si O Hf Hf O Hf Hf Hf O O Hf Hf O O Hf Hf O Hf O O O O O O O Hf O Hf Hf O O O Hf O O O O O O Hf O O Hf O O O Hf O O O Hf O O O Hf O Hf O O O O O O O Hf Hf O Hf Hf O O O O O Sm O Nd Nd O Nd O O Nd Nd O O O O O O O Nd Sm", "tags": "00010101010100010110011010101001110000010110100111100011001011001011111012222121222122121121212221111221221122111111122222211221112121211221211111111111111111111111", "positions_angstrom": [[4.192, 7.309, 6.573], [10.113, 2.678, 7.249], [5.676, 0.878, 5.451], [6.292, 3.374, 10.708], [7.445, 2.252, 6.957], [2.29, 7.188, 11.071], [2.158, 2.069, 6.728], [3.556, 8.208, 11.672], [2.629, 6.923, 6.346], [2.626, 0.752, 12.458], [1.363, 6.406, 8.674], [7.198, 2.526, 13.135], [7.486, 5.762, 8.908], [6.693, 7.176, 8.795], [5.198, 10.013, 6.27], [8.503, 0.315, 10.095], [8.448, 8.192, 6.707], [7.887, 5.497, 10.416], [2.896, 6.499, 15.412], [10.499, 6.681, 6.306], [5.989, 3.708, 5.584], [3.748, 3.408, 10.336], [0.471, 8.758, 12.606], [3.377, 1.341, 7.524], [8.3, 8.535, 12.237], [1.363, 6.176, 7.046], [0.721, 9.591, 13.963], [5.959, 2.256, 6.334], [7.176, 8.741, 14.846], [1.162, 3.162, 7.41], [6.44, 9.789, 7.292], [8.909, 3.33, 11.315], [0.918, 6.734, 10.212], [9.747, 10.356, 11.007], [8.837, 1.728, 7.554], [5.156, 6.067, 6.214], [8.263, 9.516, 9.11], [6.666, 4.734, 7.954], [5.213, 7.354, 9.412], [5.534, 7.991, 17.902], [4.788, 8.552, 5.667], [4.189, 7.402, 12.889], [5.018, 5.783, 10.099], [4.737, 2.256, 7.434], [7.449, 0.962, 11.189], [1.644, 3.34, 8.965], [6.424, 5.077, 6.36], [1.519, 7.336, 15.489], [9.843, 9.828, 14.726], [3.085, 9.767, 11.962], [8.646, 5.494, 12.796], [8.926, 6.031, 8.224], [8.643, 1.626, 9.162], [3.774, 10.405, 6.94], [7.444, 2.603, 11.554], [9.106, 4.964, 11.35], [4.245, 7.67, 8.171], [7.83, 5.786, 5.859], [4.759, 8.396, 10.542], [1.404, 4.589, 6.723], [5.804, 9.641, 17.999], [9.733, 8.796, 11.561], [8.938, 6.659, 6.714], [8.978, 0.225, 6.942], [1.35, 0.566, 13.54], [2.813, 1.052, 9.021], [0.139, 5.43, 10.908], [2.548, 2.394, 9.949], [1.988, 1.676, 11.276], [4.969, 4.33, 10.912], [10.285, 7.883, 10.319], [8.029, 9.513, 7.5], [7.26, 4.025, 20.615], [9.167, 1.295, 23.898], [3.919, 9.129, 22.797], [0.42, 7.69, 24.322], [5.668, 1.294, 23.899], [6.452, 0.844, 17.03], [9.167, 6.545, 23.897], [3.808, 9.127, 20.718], [2.169, 8.012, 22.505], [7.417, 9.132, 22.801], [2.168, 6.541, 23.894], [5.895, 4.862, 18.502], [0.415, 5.249, 24.264], [0.418, 3.878, 22.796], [9.256, 5.044, 20.046], [7.413, 5.251, 24.271], [2.337, 4.162, 19.972], [0.376, 9.21, 20.605], [7.419, 2.444, 24.324], [5.792, 5.116, 15.491], [5.668, 2.764, 22.509], [4.335, 4.018, 20.572], [7.419, 7.693, 24.325], [3.917, 7.69, 24.323], [7.416, 3.881, 22.799], [4.954, 1.16, 19.603], [5.935, 5.848, 20.314], [5.512, 9.821, 20.208], [7.388, 9.268, 20.731], [2.168, 2.762, 22.504], [3.916, 2.44, 24.323], [5.934, 2.914, 19.409], [7.413, 0.002, 24.273], [9.156, 0.042, 22.314], [5.076, 2.438, 17.441], [7.793, 6.536, 20.27], [0.42, 2.44, 24.322], [2.164, 0.037, 22.312], [9.243, 2.328, 17.335], [-0.168, 6.669, 19.689], [1.131, 3.715, 13.525], [1.01, 0.639, 20.055], [8.946, 8.972, 18.378], [3.286, 3.818, 15.106], [7.951, 3.437, 15.95], [0.418, 9.128, 22.796], [9.167, 8.016, 22.509], [5.663, 0.041, 22.313], [0.415, -0.001, 24.266], [3.918, 3.879, 22.796], [2.165, 5.287, 22.312], [4.048, 7.666, 17.454], [0.801, 7.595, 16.923], [5.668, 6.542, 23.898], [5.662, 5.29, 22.311], [7.314, 5.148, 16.803], [8.913, 4.385, 18.18], [2.696, 1.222, 16.294], [3.918, -0.001, 24.269], [1.818, 8.811, 14.826], [5.669, 8.015, 22.51], [-0.227, 1.541, 18.854], [9.156, 5.291, 22.312], [3.211, 1.621, 18.106], [9.073, 8.261, 20.098], [9.168, 2.766, 22.509], [2.168, 1.292, 23.896], [1.925, 2.359, 14.863], [3.918, 5.248, 24.268], [7.426, 1.999, 18.492], [2.566, 3.551, 18.045], [0.398, 4.022, 20.64], [0.574, 6.455, 14.497], [5.358, 3.025, 14.422], [2.152, -0.137, 18.694], [9.757, 4.502, 14.576], [1.991, 7.967, 18.998], [8.411, 6.211, 15.53], [6.835, 6.929, 13.685], [5.98, 0.967, 15.153], [0.191, 2.707, 15.942], [7.795, 0.154, 13.907], [3.85, 5.231, 17.009], [5.537, 7.661, 19.533], [2.876, 5.897, 19.193], [3.567, 1.669, 13.381], [4.785, 4.544, 12.508], [6.783, 7.211, 17.265], [2.367, 2.066, 19.997], [8.335, 0.691, 16.424], [2.69, 5.433, 13.394], [8.971, 8.325, 16.323]]}, "notes_on_the_results": {"known_limit": "Where our DFT code holds a lanthanide's 4f shell in the core, it uses pslibrary's PAW files with an added f projector. That projector was set by agreement with VASP, so a repeat in VASP isn't wholly independent. "}, "run_times": ["melt and quench of 2 cells with the learned potential PET-MAD, 64 runs (164 atoms): 2,916 to 4,838 s each on 4 vCPUs (AMD EPYC, Intel Xeon).", "r²SCAN relaxation in our DFT code, 128 runs (164 atoms): 154 to 1,115 s each on 16 vCPUs (AMD EPYC, Intel Xeon).", "HSE06 single point in our DFT code, 4 runs (164 atoms): 474 to 1,267 s each on 16 vCPUs (AMD EPYC, Intel Xeon)."]}